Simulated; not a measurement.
{"formula": "SrCu4As2", "space_group": "R-3m", "property": "optical response and colour of a metal", "method": {"name": "r²SCAN", "program": "dft", "known_error": "In our tests on 21 metals, its reflectance near 633 nm missed the measured one by 4 percentage points in the median, but by 19 to 28 in copper, TiN and AuAl₂, and in an earlier test by 38 in VN."}, "notes": ["The spectrum is that of independent particles, without local fields or spin–orbit coupling. The free electrons' damping isn't calculated, but taken as 0.1 eV. The transitions between bands are smeared by 0.1 eV, and their lifetimes, which would smooth peaks and dips, are left out.", "A reflectance is a flat surface's at normal incidence, and the colour is that of its mirror reflection in daylight. They and ε are means over polarisations. The film is free-standing and has that mean ε, and the sunlight is AM1.5G. The sphere is far smaller than the wavelength, and a value for a range is a mean over photon energy.", "r²SCAN puts the filled d bands of Cu too high, so any transitions from them begin too low, in a true metal by some tenths of an eV.", "The lowest plasmon is taken as the first energy at which ε₁ rises through zero with an ε₂ under 2, or under 5 if that zero is sharp. The strongest peak of energy loss can lie far higher. Over 8 eV ε₁ often grazes zero, so the plasmon can be many eV wide, and another zero could have counted. Its energy hasn't been tested against measurement."], "structure": {"cell": {"a": 4.159, "c": 23.598}, "sites": [["Sr", "3a", 0, 0, 0], ["Cu", "6c", 0, 0, 0.1447], ["Cu", "6c", 0, 0, 0.4412], ["As", "6c", 0, 0, 0.2476]], "relaxed_in": "r²SCAN", "starting_structure": "a measured one from the Crystallography Open Database"}, "values": {"unscreened_plasma_energy_of_free_electrons_eV": 2.89, "least_unscreened_plasma_energy_over_polarisations_eV": 2.64, "polarisation_of_plasmon_and_onset": "across c", "lowest_plasmon_eV": 14.39, "interband_onset_eV": null, "reflectance_percent": {"450 nm": 44, "550 nm": 49, "633 nm": 49, "650 nm": 49}, "permittivity_at_633_nm": {"ε1": 8.6, "ε2": 19}, "interband_ε2": {"0.5 eV": 11, "0.75 eV": 4.1, "1 eV": 3.9, "1.25 eV": 5.9, "1.5 eV": 16, "2 eV": 19, "3 eV": 10, "5 eV": 7.8}, "colour_CIELAB": {"L*": 75, "a*": -2, "b*": 4, "C*": 5}, "sunlight_absorbed_by_an_opaque_piece_percent": 56, "daylight_through_a_10_nm_film_percent": 25, "width_of_hyperbolic_range_eV": 0.0, "absorption_of_a_small_sphere_in_water_um2_per_um3": {"400 to 700 nm": 15, "700 to 1350 nm": 2.8}, "mean_interband_ε2_from_800_to_2500_nm": 6.7}, "ground_state": {"method": "r²SCAN", "program": "dft", "energy_above_hull_meV_per_atom": 28, "magnetic_order": "none"}, "notes_on_the_results": {"notes": ["The free electrons' plasma energy is 2.89 eV (3.0 across c and 2.6 along c). The plasmon is given for light polarised across c, where the crystal conducts best. That polarisation's ε₁ first rises through zero at 0.77 eV, but with an ε₂ of 7.7 that is too damped to count as a plasmon. The lowest zero that is sharp, or has little loss, is the plasmon at 14.39 eV. By axis, the lowest plasmons are: none under 8 eV (a zero at 0.77 eV is too damped) across c and 0.71 eV along c.", "Up to 8 eV, the mean ε₂ of the transitions between bands has a local peak of 20 at 1.8 eV. For light polarised across c, the ε₂ of the transitions between bands is already over 1 at 0.3 eV, the lowest energy that is looked at, so no onset is given. A clear window, in which it stays under 1 just above the plasmon, is looked for only where the plasmon lies under 5 eV.", "At 633 nm, depending on the polarisation, it reflects 50% across c and 45% along c, a contrast of 5 points.", "Between 0.5 and 5 eV, a small sphere of it in water absorbs with its most prominent peak at 0.67 eV, where its cross-section for each volume is 11 μm² per μm³ and ε is −2.3 + 3.1i for the polarisation that absorbs most. By 5 eV that cross-section has risen further, to 54. The sphere's plasmon needs ε₁ near −3.5 and a small ε₂.", "From 2.65 eV to 3.05 eV, ε₁ is negative for one polarisation and positive for another, and that is the widest of several such stretches. But to count as hyperbolic it has to be larger in size than ε₂ in both, and no such range is 0.05 eV wide. Within that stretch it comes nearest at 2.88 eV, where ε is −0.63 + 12i across c and 3.5 + 9.3i along c."]}, "run_times": {"this_property": ["r²SCAN single point with independent-particle optics (7 atoms, 578 k-points, 41 empty bands): 75 min on 4 vCPUs (AMD EPYC)."]}}